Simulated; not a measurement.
{"formula": "Hf3ZnN", "space_group": "Cmcm", "property": "surface energy and work function", "of": {"face": "(1 3 0)", "termination": "Zn, with 3 Hf at 0.28 Å beneath it as cut"}, "method": {"name": "r²SCAN on a slab", "program": "dft", "known_error": "In our r²SCAN tests, work functions were 0.2 eV too low on average and up to 0.7 (37 faces of 16 crystals), and five elements' mean surface energies within 21% of measurement; compounds' are untested."}, "notes": ["The surface stress is rough: in our test on one face of a metal, it went from 0.8 to 1.9 N/m with the mesh and the thickness.", "The slab is bare and stoichiometric. A learned potential (PET-OMat) chose its cut and starting positions, from which r²SCAN relaxed it. A reconstruction may have been missed, and no other thickness was tried.", "The values leave out spin–orbit coupling."], "structure": {"cell": {"a": 3.314, "b": 11.222, "c": 8.762}, "sites": [["Hf", "4c", 0, 0.0483, 0.25], ["Hf", "8f", 0, 0.3713, 0.0468], ["Zn", "4c", 0, 0.7463, 0.25], ["N", "4a", 0, 0, 0]], "relaxed_in": "r²SCAN", "starting_structure": "a calculated one from the Materials Project", "slab": {"atoms": 50, "thickness_A": 12.4, "surface_cell": {"a": 7.5, "b": 8.76, "gamma": 90.0}}}, "values": {"surface_energy_J_per_m2": 1.95, "work_function_eV": 3.91, "tensile_surface_stress_averaged_over_directions_N_per_m": 2.3, "outer_atoms_move_out_from_slab_middle_A": {"Zn": 0.02}}, "ground_state": {"method": "r²SCAN", "program": "dft", "energy_above_hull_meV_per_atom": 0, "magnetic_order": "none"}, "notes_on_the_results": {"notes": ["The cut breaks 27.4 Hf–Hf (3.00 to 3.31 Å), 12.2 Hf–Zn (2.77 to 3.39 Å) and 6.1 Hf–N (2.24 Å) bonds per nm², besides 3.0 Zn–Zn (3.31 Å) contacts, for the two new faces together."]}, "run_times": {"this_property": ["The learned potential PET-OMat, first guess at the structure, which DFT may not use (10 atoms): 10 s on 4 vCPUs (AMD EPYC).", "The learned potential PET-OMat, screening and relaxations of candidate slabs, 3 runs (at most 112 atoms): from 42 s (1 face) to 2.5 min (14 faces) on 16 vCPUs, summing to 4.0 min.", "r²SCAN relaxation in a fixed cell, 3 runs (cell with vacuum): from 38 s (30 atoms, 55 k-points, 5 steps) to 83 s (50 atoms, 25 k-points, 6 steps) on 16 vCPUs (AMD EPYC), summing to 3.1 min.", "r²SCAN single point, 4 runs: from 76 s (10 atoms, 1,360 k-points) to 4.8 min (50 atoms, 56 k-points, cell with vacuum) on 4 vCPUs, summing to 9.2 min.", "r²SCAN single point, 2 runs (cell with vacuum): 51 s (30 atoms, 119 k-points) and 84 s (20 atoms, 170 k-points) on 16 vCPUs (AMD EPYC).", "Together these used 3.1 vCPU-hours.", "These runs were for 3 cuts of its faces together."]}}